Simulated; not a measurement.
{"formula": "Mg2ZrZn4", "space_group": "Immm", "property": "relaxed structure and formation energy", "method": {"name": "r²SCAN", "program": "dft", "known_error": "On alloys and other crystals with few anions or none in our tests, it missed measured formation enthalpies by 0.05 eV per atom and volumes by 1.5% on average. Its competing phases and elements may have used any of our builds. Put on one zero, their energies agreed within 0.13 meV per atom in nine of ten, but about one magnetic run in fifty ended in another state."}, "notes": ["A learned potential took the relaxation's first steps, and DFT finished it. No distortion of lower symmetry was looked for, except any that an order of spins or orbitals brings, so the crystal may be unstable against one.", "The hull is built from a list of measured and predicted phases of these elements, in the same method. Most of those were relaxed by a learned potential and then loosely by DFT, which in a few left the potential's cell as it was.", "In our tests the cohesive energies of 22 transition metals missed by 0.4 eV per atom on average, and a compound carries its elements' errors in proportion.", "The states at the Fermi level are averaged over about 0.1 eV.", "A label such as Zn1 counts that element's sites, in the structure's order.", "The formation energy is relative to hcp Mg, ω-Zr (lower in r²SCAN than its usual form) and hcp Zn.", "Our list of phases has no other structure of this formula, so none was compared."], "values": {"formation_energy_eV_per_atom": -0.195, "energy_above_hull_meV_per_atom": 56, "cohesive_energy_eV_per_atom": 2.34, "band_gap_eV": 0.0, "states_at_fermi_level_per_eV_per_atom": 0.43, "unenhanced_sommerfeld_coefficient_mJ_per_K2_per_mol_of_atoms": 1.02, "density_g_per_cm3": 5.47, "volume_Å3_per_atom": 17.41, "magnetic_order": "none", "list_of_orders": [{"order": "spins opposed in all of the Zr–Zr pairs at 4.34 Å (0.2 μB on Zr)", "energy_meV_per_magnetic_atom": -1.9}, {"order": "no moments", "energy_meV_per_magnetic_atom": 0}], "dimensions_of_bonding": 3, "is_polar": false, "nearest_neighbours_Å": {"Zn–Zn": 2.46, "Mg–Zn": 2.82, "Zr–Zn": 2.95}, "neighbours": {"Mg": "7 Zn (2 at 2.82, 1 at 2.84 and 4 at 2.88 Å) and 6 Mg (2 at 3.16 and 4 at 3.22 Å)", "Zr": "12 Zn (8 at 2.95 and 4 at 2.96 Å) and 2 Zr at 3.16 Å", "Zn1": "4 Zn (2 at 2.51 and 2 at 3.16 Å, the nearest two 119° apart), 5 Mg (1 at 2.84 and 4 at 2.88 Å) and 2 Zr at 2.96 Å", "Zn2": "5 Zn (1 at 2.46, 2 at 2.51 and 2 at 3.16 Å), 2 Mg at 2.82 Å and 4 Zr at 2.95 Å"}, "lowest_mixture_of_other_formulas": [{"formula": "MgZrZn4", "space_group": "P6/mmm", "share_of_atoms": 0.857, "formation_energy_eV_per_atom": -0.294, "structure_is_by_analogy": true}, {"formula": "Mg", "share_of_atoms": 0.143}], "energy_above_that_mixture_meV_per_atom": 56}, "structure": {"cell": {"a": 3.161, "b": 4.325, "c": 17.825}, "sites": [["Mg", "4i", 0, 0, 0.3001], ["Zr", "2b", 0, 0.5, 0.5], ["Zn", "4i", 0, 0, 0.1405], ["Zn", "4j", 0.5, 0, 0.4309]], "relaxed_in": "r²SCAN", "before_relaxation": {"source": "a calculated one from the Alexandria database", "space_group": "Immm", "cell": {"a": 3.177, "b": 4.376, "c": 17.999}, "sites": [["Mg", "4i", 0, 0, 0.2997], ["Zr", "2b", 0, 0.5, 0.5], ["Zn", "4i", 0, 0, 0.1409], ["Zn", "4j", 0.5, 0, 0.4307]]}}, "notes_on_the_results": {"notes": ["This is the lowest state found from seven collinear starts. The list's distances and energies, per Zr, are from rougher runs with fewer k-points, on the structure relaxed from parallel spins. With the two compared states relaxed and with the full k-points, none of them keeps its moments."]}, "run_times": {"relaxation_and_ground_state": ["The learned potential PET-MAD, first guess at the structure, which DFT may not use (7 atoms): 12 s on 4 vCPUs (AMD EPYC).", "r²SCAN single point, 10 runs (7 atoms): from 8 s (336 k-points, light settings) to 16 s (768 k-points) on 4 vCPUs (AMD EPYC), summing to 1.9 min.", "r²SCAN single point, 6 runs (14 atoms, spin-polarised): from 9 s (168 k-points, light settings) to 34 s (480 k-points) on 16 vCPUs, summing to 1.8 min.", "r²SCAN relaxation (7 atoms, 288 k-points, 6 steps): 20 s on 4 vCPUs (AMD EPYC).", "r²SCAN relaxation, 3 runs (5 steps): from 11 s (7 atoms, 768 k-points) to 28 s (14 atoms, 480 k-points) on 16 vCPUs, summing to 52 s.", "r²SCAN single point with band energies (7 atoms, 400 k-points, bands at 296 k-points): 7 s on 16 vCPUs (AMD EPYC).", "Together these used 54 vCPU-minutes."]}}